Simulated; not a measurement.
{"formula": "Ca2ZrPt3Si4", "space_group": "P-4m2", "property": "Bader charges", "method": {"name": "r²SCAN, with Bader's analysis of the density", "program": "our DFT code", "known_error": "In our tests on over 100 crystals, our DFT code's and VASP's mean charges of an element differed by 0.01 e in the median, and by about 0.3 e at most, in perchlorates, where our DFT code's match a calculation with all the electrons."}, "notes": ["Sites are numbered by element in the order of the structure's list, and are given only where an element's atoms differ by 0.05 e or more.", "A Bader charge is not an oxidation state: in a salt it's usually smaller, and in an alloy it also counts how the atoms share the space.", "Our own script averages the atoms' charges, and gives any maximum of the density on a bond between two like atoms of a non-metal or metalloid to those atoms.", "Electrons between the atoms, as in an electride, count as an atom's unless the density has a maximum there.", "The values leave out spin–orbit coupling."], "structure": {"cell": {"a": 4.153, "c": 10.721}, "sites": [["Ca", "2g", 0, 0.5, 0.2605], ["Zr", "1a", 0, 0, 0], ["Pt", "1b", 0.5, 0.5, 0], ["Pt", "2g", 0, 0.5, 0.6173], ["Si", "1c", 0.5, 0.5, 0.5], ["Si", "1d", 0, 0, 0.5], ["Si", "2g", 0, 0.5, 0.8454]], "relaxed_in": "r²SCAN", "starting_structure": "a calculated one from the Alexandria database"}, "values": {"mean_charges_e": {"Ca": 1.43, "Zr": 1.52, "Pt": -1.88, "Si": 0.31}, "charges_of_unlike_sites_e": {"Pt1": -1.49, "Pt2": -2.07, "Si1": 1.11, "Si2": 1.11, "Si3": -0.48}, "mean_basin_volumes_Å3": {"Ca": 13.2, "Zr": 14.6, "Pt": 26.6, "Si": 16.0}}, "ground_state": {"method": "r²SCAN", "program": "our DFT code", "energy_above_hull_meV_per_atom": 108, "magnetic_order": "none"}, "run_times": {"this_property": ["Our DFT code, r²SCAN single point with Bader charges (10 atoms, 486 k-points): 49 s on 4 vCPUs (Intel Xeon)."]}}